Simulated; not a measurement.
{"formula": "Bi2CuO3(SO4)", "space_group": "C2/c", "property": "refractive index and optical absorption", "method": {"name": "r²SCAN by independent particles, moved to HSE06's gap, without excitons, local fields, phonons or spin–orbit coupling", "program": "dft", "known_error": "We have no test on magnets, and in our tests on 54 other crystals with direct gaps over 1.2 eV, it missed the refractive index measured below the gap by 3% on average."}, "notes": ["Spin–orbit coupling, which is left out, narrows the band gap by an estimated 0.08 eV, and may move the onsets by as much.", "The onsets share the error of HSE06's gap. In our tests on nine magnetic oxides of copper, HSE06's gap was always wider than the measured one, by 1.4 eV on average.", "The remaining notes are on the crystal's structure and ground state.", "r²SCAN binds monovalent Cu in oxides too weakly against divalent Cu and the metal, by about 0.1 eV for each Cu atom in our test against measurement. So it makes Cu₂O unstable against CuO and Cu, though the real one is stable.", "r²SCAN can choose the wrong magnetic order, or give one to a crystal that really has none."], "caution": "Some of these results are doubtful; see the notes after them.", "structure": {"cell": {"a": 20.158, "b": 5.387, "c": 14.249, "beta": 129.02}, "sites": [["Bi", "8f", 0.0857, 0.0423, 0.2384], ["Bi", "8f", 0.2284, 0.0008, 0.0696], ["Cu", "8f", 0.084, 0.459, 0.854], ["S", "8f", 0.1367, 0.4487, 0.6066], ["O", "4e", 0, 0.2859, 0.25], ["O", "4e", 0, 0.8, 0.25], ["O", "8f", 0.0956, 0.2101, 0.5457], ["O", "8f", 0.0994, 0.3448, 0.0186], ["O", "8f", 0.125, 0.4988, 0.6985], ["O", "8f", 0.1672, 0.2773, 0.408], ["O", "8f", 0.1705, 0.2102, 0.8976], ["O", "8f", 0.2301, 0.43, 0.6693]], "relaxed_in": "r²SCAN", "starting_structure": "a calculated one from the Open Quantum Materials Database"}, "values": {"refractive_index_at_long_wavelengths": 1.97, "electronic_permittivity": 3.88, "refractive_index_at_589_nm": 2.01, "refractive_index_at_589_nm_by_polarisation": {"along c": 1.91, "perpendicular to the bc plane": 2.01, "along b": 2.12}, "birefringence_at_long_wavelengths": 0.173, "birefringence_at_589_nm": 0.21, "abbe_number": 29, "onset_of_direct_absorption_at_1_per_μm_eV": 3.94, "onset_above_band_gap_eV": 0.02, "onset_of_direct_absorption_at_10_per_μm_eV": 3.98, "direct_absorption_at_589_nm_per_μm": 0, "efficiency_of_an_ideal_solar_cell_0.5_μm_thick_by_direct_absorption_percent": 0.1}, "ground_state": {"method": "r²SCAN", "program": "dft", "energy_above_hull_meV_per_atom": 2, "magnetic_order": "antiferromagnetic"}, "notes_on_the_results": {"notes": ["Every transition is moved up by 2.23 eV, which makes the least direct gap 3.93 eV, as in HSE06. That is also its band gap, to within 0.02 eV.", "The transition across r²SCAN's least direct gap is forbidden or nearly so: its Kane energy 2|p|²/m is under 0.01 eV. No transition at that point up to 3.0 eV higher has a mean Kane energy of 1 eV. But absorption is strong just above that gap, so the transition across the least direct gap doesn't describe the edge.", "Some polarisation reaches 1 per μm at 3.93 eV, and at 4.87 eV all of them do, a spread of 0.94 eV. The first polarisation lies at 3° from b and the last at 12° from c, 88° apart. In between, the strongest absorption falls back to 1.5 per μm, at 4.56 eV.", "Up to 11 eV, the mean ε₂, smoothed by 0.1 eV, has peaks of 2.2 at 4.2 eV, 0.67 at 5.5 eV and 5.3 at 8.9 eV.", "The shift exceeds the gap that it corrects, so the strength of the absorption near the edge is uncertain. Where that absorption is strong, the index is uncertain too, even at long wavelengths. In a magnet one shift for all transitions is crude, and those within an ion's own shell, which colour many such crystals, are missing. Local fields, which are strong in a molecule or a molecular ion, would lower the index most along its bonds, and can halve the birefringence. If p, d or f levels of Bi form a band edge, spin–orbit coupling mixes them, which can brighten a weak or forbidden transition, though not one that parity forbids, and can shrink the spread between polarisations.", "The remaining notes are on the crystal's structure and ground state.", "Without a U, the gap in r²SCAN of a compound with moments on an open d shell can be several times too narrow."]}, "run_times": {"this_property": ["HSE06 single point with band energies (88 atoms, 6 k-points, bands at 2 k-points, spin-polarised): 3.0 min on 32 vCPUs (AMD EPYC).", "r²SCAN single point with independent-particle optics (88 atoms, 36 k-points, 645 bands, k·p interpolation between the k-points, spin-polarised): 9.7 min on 16 vCPUs (AMD EPYC).", "r²SCAN single point with independent-particle optics (88 atoms, 36 k-points, 1 k-point for the optics, 123 empty bands, spin-polarised): 10 min on 16 vCPUs (AMD EPYC).", "Together these used 6.9 vCPU-hours."]}}